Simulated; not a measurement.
{"formula": "Sn2S3", "space_group": "Pnma", "property": "relaxed structure and ground state", "method": {"name": "r²SCANh", "program": "dft", "in_general": "The crystal is relaxed with density functional theory in a plane-wave PAW code, using r²SCANh, a hybrid of r²SCAN with a tenth of exact exchange, with spin. DFT starts from a learned potential's guess (PET-MAD or PET-OMat) where that lies near the starting structure, and from the starting structure too where the guess goes far. A few collinear magnetic orders are tried wherever a moment survives, and the relaxation keeps the starting symmetry unless such an order lowers it. All this is at 0 K, for perfectly ordered crystals, without zero-point energy, spin–orbit coupling, a Hubbard U or long-range dispersion forces. Here r²SCAN relaxes each crystal first and searches its magnetic orders. r²SCANh then relaxes it again on a coarser k-mesh, and its energy is corrected to the usual mesh by the change that r²SCAN shows between the two. That leaves an error of about 2 meV per atom in an insulator, and up to 20 in a metal. Where both functionals give a crystal no moments and a gap of over 0.15 eV, and r²SCAN shows that the coarser mesh displaces its structure, that is corrected in the same way."}, "structure": {"cell": {"a": 9.166, "b": 3.747, "c": 14.485}, "sites": [["Sn", "4c", 0.036, 0.25, 0.1653], ["Sn", "4c", 0.1576, 0.25, 0.5512], ["S", "4c", 0.0217, 0.25, 0.3967], ["S", "4c", 0.17, 0.25, 0.9995], ["S", "4c", 0.2761, 0.25, 0.7077]], "relaxed_in": "r²SCANh", "starting_structure": "a measured one from the Crystallography Open Database", "before_relaxation": {"space_group": "Pnma", "cell": {"a": 8.878, "b": 3.751, "c": 14.02}, "sites": [["Sn", "4c", 0.0149, 0.25, 0.1694], ["Sn", "4c", 0.1649, 0.25, 0.552], ["S", "4c", 0.0195, 0.25, 0.3936], ["S", "4c", 0.1612, 0.25, 0.9952], ["S", "4c", 0.2863, 0.25, 0.7125]]}}, "values": {"volume_Å3_per_atom": 24.88, "density_g_per_cm3": 4.45, "formation_energy_eV_per_atom": -0.486, "band_gap_eV": 1.56, "least_direct_gap_eV": 1.66, "magnetic_order": "none"}, "measured": ["Measured at an unlisted temperature: a = 8.878 Å, b = 3.751 Å and c = 14.020 Å (Kniep et al., Acta Crystallographica B, 1982; COD 9011236). The relaxed volume is 6.5% larger. In the measured cell, the relaxed fractional coordinates put every atom within 0.20 Å of its measured place."], "notes_on_the_results": {"notes": ["Relaxed Sn₂S₃: space group Pnma, 20 atoms in the primitive cell, 24.88 Å³ per atom, 4.45 g/cm³", "Neighbours: Sn1 has 3 S (2 at 2.62 and 1 at 2.70 Å) [SnS₃ trigonal pyramid]. Sn2 has 6 S (1 at 2.51, 3 at 2.56 and 2 at 2.60 Å) [SnS₆ octahedron, angles 87 to 94°]. S1 has 3 Sn (1 at 2.56 and 2 at 2.60 Å). S2 has 3 Sn (2 at 2.56 and 1 at 2.70 Å). S3 has 3 Sn (1 at 2.51 and 2 at 2.62 Å). The shortest Sn–Sn distance is 3.75 Å.", "The strongest bonds, judged by their lengths, form chains, and the shortest contact between those is Sn–S at 3.35 Å.", "Formation energy: −0.486 eV per atom, from grey Sn (space group Fd-3m) and orthorhombic S₈ (space group Fddd).", "Magnetism: no moments.", "r²SCAN had relaxed the crystal to 24.89 Å³ per atom.", "Band gap (r²SCANh): 1.56 eV, indirect, from a point near k = (0.13, 0, 0) to the zone-boundary point k = (0.5, 0, 0.5). The least direct gap is 1.66 eV, at a point near k = (0.13, 0, 0.33). On this structure r²SCAN's gap is 1.07 eV, and its least direct gap is 1.17 eV. Here k is in the reciprocal axes of the conventional cell."]}, "run_times": {"this_calculation": ["r²SCAN single point, 2 runs (20 atoms): 9 s (12 k-points) and 13 s (20 k-points, spin-polarised) on 4 vCPUs.", "r²SCAN single point (20 atoms, 96 k-points): 18 s on 16 vCPUs (Intel Xeon).", "r²SCAN relaxation, 2 runs (20 atoms): 8 s (20 k-points, 8 steps) and 10 s (84 k-points, 2 steps) on 16 vCPUs.", "r²SCANh relaxation (20 atoms, 12 k-points, 6 steps): 55 s on 16 vCPUs (AMD EPYC).", "r²SCAN single point with band energies, 2 runs (20 atoms, 20 k-points): 11 s (bands at 93 k-points) and 13 s (bands at 80 k-points) on 16 vCPUs.", "r²SCANh single point with band energies (20 atoms, 32 k-points, bands at 4 k-points): 24 s on 32 vCPUs (AMD EPYC).", "Together these used 45 vCPU-minutes."]}}